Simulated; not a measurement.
{"material": "amorphous Ge₄₄Sb₂₄Se₃₂", "nominal_atomic_percent": {"Ge": 44.0, "Sb": 24.0, "Se": 32.0}, "how_its_cells_were_made": "A learned potential (a NEP) cooled 6 melts of about 100 atoms (starting temperature 1200 K) at 0.7 K/ps, under 0.3 GPa, and another, PET-MAD, annealed them. VASP, in r²SCAN+rVV10 without spin, then relaxed each glass's atoms and volume at 0 K. The melts were cooled under a load, which was chosen to bring six trial glasses near their measured densities. So fast a quench leaves more disorder than a real glass has, and the composition may really crystallise or unmix.", "cell": "Number 4 of 6. One cell's values scatter about the glass's.", "atoms_in_the_cell": {"Ge": 44, "Sb": 24, "Se": 32}, "structure": {"method": "A learned potential's quench, last relaxed in r²SCAN+rVV10 by our DFT code.", "cubic_cell_side_angstrom": 14.013, "positions_angstrom": {"Ge": [[7.26, 7.78, 9.88], [13.28, 7.65, 11.66], [9.42, 6.89, 10.63], [3.84, 6.36, 0.4], [0.21, 9.47, 2.45], [1.14, 7.2, 2.78], [7.97, 5.62, 2.42], [6.83, 9.48, 8.2], [1.93, 6.95, 8.68], [9.67, 1.71, 4.21], [9.09, 11.9, 9.18], [3.28, 10.74, 8.05], [4.2, 0.68, 5.89], [10.0, 8.56, 2.43], [5.52, 8.56, 6.31], [5.21, 6.12, 6.95], [12.31, 6.15, 8.19], [9.5, 7.12, 13.08], [5.84, 2.14, 3.82], [9.17, 12.14, 3.72], [8.35, 5.16, 0.02], [0.75, 2.66, 13.0], [8.32, 12.63, 12.24], [0.72, 12.9, 0.03], [6.07, 8.61, 11.93], [1.65, 11.42, 1.83], [6.74, 7.77, 2.42], [6.82, 11.6, 4.75], [7.05, 4.67, 6.06], [0.91, 5.93, 10.77], [12.84, 12.83, 4.61], [12.19, 13.11, 11.16], [7.78, 3.68, 3.9], [13.14, 0.55, 2.88], [5.49, 11.26, 9.22], [5.79, 1.0, 11.02], [11.9, 7.03, 13.63], [13.33, 11.43, 12.66], [4.35, 8.04, 2.09], [12.99, 10.39, 4.39], [2.34, 0.9, 0.15], [12.16, 8.79, 1.27], [11.91, 4.58, 13.79], [13.35, 4.52, 9.67]], "Sb": [[2.83, 13.12, 3.66], [3.9, 10.33, 0.78], [7.36, 2.63, 7.82], [13.78, 3.93, 1.64], [0.73, 13.67, 6.25], [11.53, 8.22, 9.7], [4.78, 2.82, 9.24], [13.1, 1.94, 6.88], [11.81, 3.3, 11.42], [11.61, 12.7, 8.62], [0.73, 11.67, 8.35], [0.2, 7.27, 6.65], [6.88, 13.48, 9.02], [5.98, 11.88, 2.09], [12.94, 9.8, 6.97], [8.62, 11.54, 0.85], [10.34, 4.59, 7.42], [0.33, 0.84, 10.97], [1.02, 2.67, 8.81], [7.7, 8.88, 0.09], [4.77, 0.48, 1.8], [9.31, 4.26, 10.13], [6.22, 4.18, 12.63], [2.18, 12.67, 10.99]], "Se": [[5.84, 5.95, 9.27], [6.75, 0.83, 5.8], [1.44, 1.25, 2.95], [9.21, 10.58, 11.15], [11.09, 1.23, 8.38], [3.78, 0.59, 8.3], [9.91, 3.41, 0.44], [4.25, 7.0, 12.17], [7.22, 8.99, 4.52], [4.76, 4.19, 0.84], [4.03, 13.93, 12.36], [10.25, 0.16, 12.06], [3.38, 8.7, 9.34], [3.01, 5.23, 7.29], [3.23, 6.97, 3.9], [1.42, 6.3, 0.53], [7.15, 1.77, 12.84], [10.62, 9.88, 4.38], [5.19, 10.82, 11.56], [0.67, 9.57, 12.0], [8.92, 0.24, 2.39], [8.83, 10.38, 7.33], [11.99, 2.59, 3.39], [10.2, 6.23, 3.02], [3.96, 2.97, 5.1], [10.63, 13.22, 5.46], [3.75, 10.09, 5.78], [12.62, 0.06, 0.68], [8.68, 6.4, 6.64], [2.31, 4.24, 11.85], [11.44, 10.61, 13.91], [13.57, 5.69, 3.65]]}}, "density": {"method": "The volume that VASP's r²SCAN+rVV10 gave after the learned potential's quench.", "known_error": "It was about 4% under the measured density in 32 chalcogenide glasses and films.", "g_per_cm3": 5.22}, "thermal_conductivity": {"method": "Calculated by the harmonic theory of Allen and Feldman, in r²SCAN+rVV10 without spin, by our plane-wave PAW DFT code. That relaxed the cell's atoms again at its volume, to 0.003 eV/Å, and found its force constants by perturbation theory, at 300 eV and Γ. They were interpolated to 4×4×4 wavevectors. The long-ranged forces of the Born charges are left out in this cell, and the levels there are smeared by 0.05 eV. A mode's diffusivity sums its couplings to the others by the heat flux, and we gave that sum's delta function a Gaussian's standard deviation of 0.41 meV, which is four spacings of the lower half of the modes. The modes have Bose–Einstein statistics, and the structure is frozen at every temperature. Anharmonicity, the long free paths of sound waves, any electrons' heat and a film's interfaces are left out.", "known_error": "It usually reads low, and it failed its check on changes. For about 35 chalcogenide glasses and films at room temperature, it gave a median of about 0.75 of the measured value, and 0.6 to 1.15 for eight in ten. Most bulk selenides read about 0.7, as did Ge₂Sb₂Te₅, the best-measured film, while one laboratory's films and two Te-rich glasses mostly read high. It followed the changes among bulk Ge–Ga–Se glasses, but among like tellurides it did worse than assuming none. Other temperatures are unchecked, and many such glasses soften or crystallise below 600 K.", "cautions": ["Some of these results are doubtful; see the notes after them."], "at_300_k_w_per_m_k": 0.196, "along_x_y_and_z_at_300_k_w_per_m_k": [0.217, 0.191, 0.18], "by_temperature_w_per_m_k": {"100 K": 0.178, "150 K": 0.189, "200 K": 0.193, "250 K": 0.195, "300 K": 0.196, "400 K": 0.197, "500 K": 0.198, "600 K": 0.198}, "notes_on_the_results": {"cautions": ["In this cell, some interpolated modes away from Γ are imaginary, and are left out.", "Its response to a field was very uneven, or off by over 10% by the program's estimate, so it was run again without the field."]}}, "run_times": ["r²SCAN+rVV10 relaxation, perturbation theory with a field and Allen–Feldman sums in our DFT code (100 atoms): 988 s on 16 vCPUs (AMD EPYC).", "r²SCAN+rVV10 relaxation, perturbation theory and Allen–Feldman sums in our DFT code (100 atoms): 746 s on 16 vCPUs (AMD EPYC)."]}